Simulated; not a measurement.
{"formula": "CaCo2Ge2", "space_group": "I4/mmm", "property": "surface energy and work function", "of": {"face": "(1 0 1)", "termination": "Ge, with Co at 0.43 Å beneath it as cut"}, "method": {"name": "r²SCAN on a slab", "program": "dft", "known_error": "In our r²SCAN tests on four faces of Fe and Ni, work functions were 0.25 to 1.0 eV too low, and Fe's mean surface energy matched measurement; other magnets' are untested."}, "notes": ["Those differ slightly, which adds to the error of any difference between the runs, and can by itself fail a check.", "The surface stress is rough: in our test on one face of a metal, it went from 0.8 to 1.9 N/m with the mesh and the thickness.", "The moments are sizes, for each element's outermost atoms, however deep those lie. Each is within a sphere whose radius is about 0.4 of its atom's shortest bond, so a change in that bond at the face changes the value by that alone.", "The slab is bare and stoichiometric. A learned potential (PET-OMat) chose its cut and starting positions, from which r²SCAN relaxed it. A reconstruction may have been missed, and no other thickness was tried."], "caution": "Some of these results are doubtful; see the notes after them.", "values": {"surface_energy_J_per_m2": 1.56, "work_function_eV": 4.59, "tensile_surface_stress_averaged_over_directions_N_per_m": 0.2, "outer_atoms_move_out_from_slab_middle_A": {"Ge": 0.12}, "moment_within_spheres_of_topmost_atoms_μB": {"Co": 1.04}, "their_moment_within_spheres_in_the_crystal_μB": {"Co": 0.55}}, "structure": {"cell": {"a": 3.946, "c": 10.279}, "sites": [["Ca", "2a", 0, 0, 0], ["Co", "4d", 0, 0.5, 0.25], ["Ge", "4e", 0, 0, 0.368]], "relaxed_in": "r²SCAN", "starting_structure": "a calculated one from the Materials Project", "slab": {"atoms": 30, "thickness_A": 11.1, "surface_cell": {"a": 3.95, "b": 11.01, "gamma": 90.0}}}, "ground_state": {"method": "r²SCAN", "program": "dft", "energy_above_hull_meV_per_atom": 0, "magnetic_order": "antiferromagnetic", "kind_of_order_is_decided_in_this_method": false}, "notes_on_the_results": {"notes": ["The slab was started in the crystal's magnetic order, and no other was tried, but the spins of some Co atoms near a face turned over.", "The cut breaks 18.4 Ca–Ge (3.10 Å), 9.2 Ca–Co (3.24 Å), 9.2 Co–Co (2.79 Å), 9.2 Co–Ge (2.32 Å) and 4.6 Ge–Ge (2.71 Å) bonds per nm², for the two new faces together.", "Another cut of this face gives 1.55 J/m².", "The remaining notes are on the crystal's structure and ground state.", "The magnetic order is undecided, since the lowest states are too close to rank with confidence. DFT often gives a metal weak moments that the real one lacks, so this one's may not be real."]}, "run_times": {"this_property": ["The learned potential PET-OMat, first guess at the structure, which DFT may not use (10 atoms): 8 s on 4 vCPUs (Intel Xeon).", "The learned potential PET-OMat, screening and relaxations of candidate slabs, 3 runs (at most 96 atoms): from 41 s (1 face) to 2.6 min (12 faces) on 16 vCPUs (AMD EPYC), summing to 4.6 min.", "r²SCAN relaxation in a fixed cell, 2 runs (spin-polarised, cell with vacuum): 2.8 min (10 atoms, 100 k-points, 4 steps) and 2.8 min (20 atoms, 49 k-points, 5 steps) on 4 vCPUs (Intel Xeon).", "r²SCAN relaxation in a fixed cell, 2 runs (spin-polarised, cell with vacuum): 90 s (40 atoms, 30 k-points, 5 steps) and 5.2 min (30 atoms, 40 k-points, 7 steps) on 16 vCPUs (AMD EPYC).", "r²SCAN single point, 5 runs (spin-polarised): from 39 s (10 atoms, 1,372 k-points) to 3.5 min (20 atoms, 100 k-points, cell with vacuum) on 4 vCPUs, summing to 9.0 min.", "r²SCAN single point, 3 runs (spin-polarised): from 35 s (10 atoms, 1,260 k-points) to 3.4 min (30 atoms, 70 k-points, cell with vacuum) on 16 vCPUs (AMD EPYC), summing to 5.5 min.", "r²SCAN single point (40 atoms, 56 k-points, spin-polarised, cell with vacuum): 8 s on one H100 GPU.", "r²SCAN relaxation in a fixed cell, with its SCF unconverged (30 atoms, 40 k-points, spin-polarised, cell with vacuum): 12 min on 16 vCPUs (AMD EPYC).", "r²SCAN relaxation in a fixed cell (30 atoms, 40 k-points, spin-polarised, cell with vacuum, 5 steps): 41 min on 32 vCPUs (AMD EPYC).", "Together these used 30 vCPU-hours and 8 s of an H100.", "These runs were for 5 cuts of its faces together."]}}